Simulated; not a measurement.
{"formula": "La2MnIr3Sb4", "space_group": "P-4m2", "property": "magnetocrystalline anisotropy and orbital moments", "method": {"name": "r²SCAN with spin–orbit coupling, in the projected form, by second variation, summed by tetrahedra", "program": "dft", "known_error": "On 20 ferromagnetic metals in our tests, given their measured structures and orders, it had the measured easy direction for 16 and the anisotropy constant within a factor of two for 10, but another order can reverse its sign. r²SCAN has no unique form for spins that can tilt. On 60 random magnets with small cells, in the DFT code but with smearing, older PAW data and coarser k-meshes, the spin–orbit part in its multicollinear form, which we trust less, differed from the projected form's by a median of 21%, and had the other sign for 6. In the projected form, second variation came within 10% of self-consistent runs for 56 of the 58 of those that had both."}, "notes": ["With so heavy an element, second variation can be a third off a self-consistent result.", "The anisotropy is for 0 K, and includes the dipolar energy. We haven't tested the orbital moments against measurements.", "An element's sites are numbered as they come in the structure.", "The remaining notes are on the crystal's structure and ground state.", "r²SCAN can give a metal moments that are too large, or that the real one lacks, and can choose the wrong order."], "caution": "Some of these results are doubtful; see the notes after them.", "values": {"anisotropy_constant_MJ_per_m3": -0.13, "anisotropy_energy_meV_per_magnetic_atom": -0.18, "easy_plane_at_right_angles_to": "c", "direction_is_clear_of_the_k_point_error": false, "spin_magnetisation_T": 0.21, "orbital_moments_μB": {"spins along c": {"Mn": 0.032, "Ir1": -0.001, "Ir2": 0.001}, "spins along [110]": {"Mn": 0.052, "Ir1": 0.005, "Ir2": 0.006}}}, "structure": {"cell": {"a": 4.569, "c": 10.684}, "sites": [["La", "2g", 0, 0.5, 0.252], ["Mn", "1a", 0, 0, 0], ["Ir", "1b", 0.5, 0.5, 0], ["Ir", "2g", 0, 0.5, 0.6189], ["Sb", "1c", 0.5, 0.5, 0.5], ["Sb", "1d", 0, 0, 0.5], ["Sb", "2g", 0, 0.5, 0.8644]], "relaxed_in": "r²SCAN", "starting_structure": "a calculated one from the Alexandria database"}, "ground_state": {"method": "r²SCAN", "program": "dft", "energy_above_hull_meV_per_atom": 97, "magnetic_order": "ferromagnetic", "kind_of_order_is_decided_in_this_method": false}, "notes_on_the_results": {"notes": ["Spin–orbit coupling is added to the collinear state by second variation. In r²SCAN the spin moments within atomic spheres are Mn 3.94, Ir1 0.10, Ir2 −0.03, Sb3 −0.04 μB.", "The spins come out lying in the plane at right angles to c. Along c they cost 0.176 meV per magnetic atom more, so K = −0.126 MJ/m³, to within about 0.151 from the k-points and how they are summed. K is too near its error, so which direction is easier isn't settled.", "In meV per magnetic atom, the energy along [110] less that along c is made of −0.298 from spin–orbit coupling in second variation with smearing, +0.160 from removing the smearing and −0.038 from the dipolar fields between the atoms (without a sample's shape). Half the change in each element's spin–orbit energy is La +0.065, Mn +0.012, Ir −0.506, Sb −0.227. That splits what two elements cause together equally between them, and would add up to the first part if second order were exact. Here the shares add up to −0.655, which is far from it, so they are at best a rough guide to which element causes the anisotropy.", "Orbital moments are means over a site's atoms, projected on orthogonalised (Löwdin) atomic orbitals, in second variation, and positive where parallel to the atom's spin.", "The anisotropy field 2|K|/M would be 1.52 T, but no field, magnetic hardness or energy product is given as a value, since K's sign isn't settled.", "The dipolar part is summed over the spin density of the run without spin–orbit coupling. It leaves out each atom's field on itself, taking an atom to be all the points that lie nearest to it. With touching spheres as the atoms, it would be −0.034 meV per magnetic atom, in place of −0.038.", "In its projected form, r²SCAN sees the spin density only along the direction that is being tested, so a tilt of the spins away from that direction has no exchange field.", "By the DFT code's own check, second variation's spin–orbit part may be off even in sign, through terms of higher order in the coupling or too coarse a k-mesh.", "The finest k-mesh has 5,832 points. The directions' energies are summed on it by tetrahedra, which have no smearing but converge more slowly with the k-mesh. The density, the spin and orbital moments and the elements' shares have a Gaussian smearing of 0.1 eV. The PAW data and the cutoff, of 627 eV, are the defaults of the DFT code.", "The remaining notes are on the crystal's structure and ground state.", "The magnetic order is undecided, since the lowest states are too close to rank with confidence."]}, "run_times": {"this_property": ["r²SCAN single point (10 atoms, 216 k-points, spin-polarised): 1.9 min on 4 vCPUs (Intel Xeon).", "NumPy and SciPy, dipolar sum over the spin density: 14 s on 4 vCPUs (Intel Xeon).", "r²SCAN single point with force-theorem magnetic anisotropy, continued from the converged state, 2 runs (10 atoms, 216 k-points, spin-polarised): 9.8 min (1,728-point k-mesh for the non-self-consistent bands) and 20 min (5,832-point k-mesh for the non-self-consistent bands) on 4 vCPUs (Intel Xeon).", "Together these used 2.2 vCPU-hours."]}}